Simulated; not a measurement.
{"formula": "In3AlO6", "space_group": "R-3", "property": "Seebeck coefficient against doping and temperature", "of": {"carriers": "holes"}, "method": {"name": "Boltzmann equation at a constant relaxation time, on HSE06's bands with spin–orbit coupling, as our own script fitted them to its levels and r²SCAN's", "program": "The DFT code and BoltzTraP2 26.3.1"}, "notes": ["BoltzTraP2 interpolated the bands from 238 k-points that symmetry leaves distinct, and misses further points near the edges by about 2 meV.", "Each mass is that of one parabolic band with as many holes and the same conductivity or Seebeck coefficient.", "The values without an axis are for grains of all orientations side by side.", "While one sign of carrier conducts, the coefficient depends on how the relaxation time changes with energy, and not on its length. The second set of values has scattering in proportion to the density of states, which in doped crystals missed measurements by more, nearly always falling short, and sometimes had the wrong sign.", "Doping only moves the Fermi level in the static crystal's bands, which is crude at 10²¹ per cm³. Phonon drag and polarons are left out, and whether the crystal can be so doped or so heated isn't calculated.", "The remaining notes are on the crystal's structure and ground state.", "The gap of an oxide of Zn, Cd, In or tetravalent Sn in r²SCAN is often half the real one."], "caution": "Some of these results are doubtful; see the notes after them.", "structure": {"cell": {"a": 8.851, "c": 10.459}, "sites": [["In", "18f", 0.0422, 0.267, 0.2066], ["Al", "3a", 0, 0, 0], ["Al", "3b", 0, 0, 0.5], ["O", "18f", 0.0246, 0.1979, 0.4031], ["O", "18f", 0.0265, 0.1829, 0.8877]], "relaxed_in": "r²SCAN", "starting_structure": "a calculated one from the Alexandria database"}, "values": {"net_doping_per_cm3": [1e+18, 1e+19, 1e+20, 1e+21], "seebeck_coefficient_microvolt_per_K": {"300 K": [765, 567, 368, 168], "600 K": [813, 614, 416, 217], "900 K": [850, 652, 454, 256]}, "seebeck_coefficient_with_scattering_by_density_of_states_microvolt_per_K": {"300 K": [746, 548, 350, 157], "600 K": [797, 599, 400, 200], "900 K": [831, 633, 434, 236]}, "seebeck_coefficient_by_axis_microvolt_per_K": {"a": {"300 K": [768, 570, 371, 170], "600 K": [815, 616, 418, 219], "900 K": [854, 655, 457, 259]}, "c": {"300 K": [760, 562, 363, 163], "600 K": [809, 611, 412, 213], "900 K": [845, 647, 448, 250]}}, "conductivity_over_relaxation_time_1e18_per_ohm_m_s": {"300 K": [0.0079, 0.079, 0.78, 7.4], "600 K": [0.0055, 0.055, 0.54, 5.1], "900 K": [0.004, 0.04, 0.4, 3.8]}, "conductivity_over_relaxation_time_by_axis_1e18_per_ohm_m_s": {"a": {"300 K": [0.0071, 0.071, 0.71, 6.7], "600 K": [0.005, 0.05, 0.5, 4.7], "900 K": [0.0037, 0.037, 0.37, 3.5]}, "c": {"300 K": [0.0094, 0.094, 0.94, 8.7], "600 K": [0.0064, 0.064, 0.63, 5.9], "900 K": [0.0046, 0.046, 0.45, 4.3]}}, "fermi_level_below_the_valence_band_top_eV": {"300 K": [-0.18, -0.12, -0.06, 0.01], "600 K": [-0.4, -0.28, -0.16, -0.04], "900 K": [-0.65, -0.47, -0.29, -0.1]}, "conductivity_mass_in_electron_masses": {"300 K": [3.6, 3.6, 3.6, 3.8], "600 K": [5.1, 5.1, 5.2, 5.5], "900 K": [7.0, 7.0, 7.1, 7.5]}, "seebeck_mass_in_electron_masses": {"300 K": [8.2, 8.2, 8.1, 7.2], "600 K": [5.9, 5.9, 5.9, 5.5], "900 K": [5.3, 5.3, 5.3, 5.1]}, "highest_power_factor_over_relaxation_time_1e10_W_per_m_K2_s": {"300 K": 21, "600 K": 24, "900 K": 25}, "doping_at_that_power_factor_per_cm3": {"300 K": 8e+20, "600 K": 1e+21, "900 K": 1e+21}, "seebeck_coefficient_at_that_power_factor_microvolt_per_K": {"300 K": 188, "600 K": 217, "900 K": 256}, "gap_of_these_bands_eV": 3.34}, "ground_state": {"method": "r²SCAN", "program": "dft", "energy_above_hull_meV_per_atom": 25, "magnetic_order": "none"}, "notes_on_the_results": {"notes": ["The bands are r²SCAN's, corrected by a fit to HSE06's own levels at 36 k-points. Near the edges the fit misses a point that is left out of it by about 3 meV, on average.", "The bands have a gap of 3.34 eV, against a gap of 2.37 eV in r²SCAN with spin–orbit coupling.", "Within 0.3 eV of their top, the valence bands have maxima at the zone-boundary point k = (0.5, 0.5, 0) (3 valleys), at the zone-boundary point k = (0.5, 0, 0.5) (3 valleys, 0.14 eV lower) and at Γ (one valley, 0.15 eV lower). Here k is in the reciprocal axes of the conventional cell. Valleys with a barrier of under 15 meV between them count as one.", "The highest power factor is sought among the dopings of 10¹⁷ to 10²¹ per cm³ that give the coefficient the carriers' own sign, and leave the Fermi level within 0.5 eV of the gap. At 600 and 900 K it is still rising at one of those limits."], "on_the_method": {"known_error": "In our only tests with gaps over 1 eV in r²SCAN, on three oxides and TiCoSb, whose gaps reach 2.2 eV, it fell short of all 14 measured coefficients, typically by a third."}}, "run_times": {"this_property": ["r²SCAN+SOC single point with band energies, 6 runs (20 atoms, 54 k-points): from 11 s (bands at 6 k-points) to 51 s (bands at 96 k-points) on 16 vCPUs, summing to 2.5 min.", "Gaussian-process model of a hybrid's correction to the bands, 3 runs: 2 s each on 4 vCPUs (AMD EPYC), summing to 6 s.", "HSE06+SOC single point with band energies, 4 runs (20 atoms, 3×3×3 k-mesh, light settings): from 66 s (bands at 9 k-points) to 1.9 min (bands at 6 k-points) on 32 vCPUs, summing to 5.9 min.", "BoltzTraP2, band interpolation and Boltzmann transport (20 atoms, 13 bands, 238 irreducible k-points): 7 s on 4 vCPUs (AMD EPYC).", "BoltzTraP2, band interpolation and search for valleys (20 atoms, 13 bands, 238 irreducible k-points): 4 s on 4 vCPUs (AMD EPYC).", "Together these used 3.8 vCPU-hours."]}}